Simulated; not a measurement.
{"formula": "LaHfB4", "space_group": "P6/mmm", "property": "optical response and colour of a metal", "method": {"name": "r²SCAN", "program": "dft", "known_error": "In our tests on 21 metals, its reflectance near 633 nm missed the measured one by 4 percentage points in the median, but by 19 to 28 in copper, TiN and AuAl₂, and in an earlier test by 38 in VN."}, "notes": ["The spectrum is that of independent particles, without local fields or spin–orbit coupling. The free electrons' damping isn't calculated, but taken as 0.1 eV. The transitions between bands are smeared by 0.1 eV, and their lifetimes, which would smooth peaks and dips, are left out.", "A reflectance is a flat surface's at normal incidence, and the colour is that of its mirror reflection in daylight. They and ε are means over polarisations. The film is free-standing and has that mean ε, and the sunlight is AM1.5G. The sphere is far smaller than the wavelength, and a value for a range is a mean over photon energy.", "r²SCAN misplaces the f levels of La, so the transitions from or to them are unreliable.", "The lowest plasmon is taken as the first energy at which ε₁ rises through zero with an ε₂ under 2, or under 5 if that zero is sharp. The strongest peak of energy loss can lie far higher. Over 8 eV ε₁ often grazes zero, so the plasmon can be many eV wide, and another zero could have counted. Its energy hasn't been tested against measurement."], "values": {"unscreened_plasma_energy_of_free_electrons_eV": 5.0, "least_unscreened_plasma_energy_over_polarisations_eV": 3.54, "polarisation_of_plasmon_and_onset": "across c", "lowest_plasmon_eV": 20.89, "interband_onset_eV": null, "reflectance_percent": {"450 nm": 48, "550 nm": 51, "633 nm": 48, "650 nm": 47}, "permittivity_at_633_nm": {"ε1": 9.0, "ε2": 20}, "interband_ε2": {"0.5 eV": 16, "0.75 eV": 18, "1 eV": 15, "1.25 eV": 15, "1.5 eV": 12, "2 eV": 20, "3 eV": 13, "5 eV": 9.0}, "colour_CIELAB": {"L*": 76, "a*": -3, "b*": 2, "C*": 4}, "sunlight_absorbed_by_an_opaque_piece_percent": 49, "daylight_through_a_10_nm_film_percent": 23, "width_of_hyperbolic_range_eV": 0.0, "absorption_of_a_small_sphere_in_water_um2_per_um3": {"400 to 700 nm": 14, "700 to 1350 nm": 6.8}, "mean_interband_ε2_from_800_to_2500_nm": 16}, "structure": {"cell": {"a": 3.2, "c": 7.937}, "sites": [["La", "1a", 0, 0, 0], ["Hf", "1b", 0, 0, 0.5], ["B", "4h", "1/3", "2/3", 0.2867]], "relaxed_in": "r²SCAN", "starting_structure": "a calculated one from the Open Quantum Materials Database"}, "ground_state": {"method": "r²SCAN", "program": "dft", "energy_above_hull_meV_per_atom": 91, "magnetic_order": "none"}, "notes_on_the_results": {"notes": ["The free electrons' plasma energy is 5.00 eV (5.6 across c and 3.5 along c). The plasmon is given for light polarised across c, where the crystal conducts best. That polarisation's ε₁ first rises through zero at 1.40 eV, but with an ε₂ of 14 that is too damped to count as a plasmon. The lowest zero that is sharp, or has little loss, is the plasmon at 20.89 eV.", "Up to 8 eV, the mean ε₂ of the transitions between bands has local peaks of 20 at 0.7 eV, 20 at 2.1 eV, 13 at 4.0 eV and 9.8 at 6.4 eV. For light polarised across c, the ε₂ of the transitions between bands is already over 1 at 0.3 eV, the lowest energy that is looked at, so no onset is given. A clear window, in which it stays under 1 just above the plasmon, is looked for only where the plasmon lies under 5 eV.", "At 633 nm, depending on the polarisation, it reflects 51% across c and 43% along c, a contrast of 8 points.", "Between 0.5 and 5 eV, a small sphere of it in water absorbs with its most prominent peak at 3.29 eV, where its cross-section for each volume is 30 μm² per μm³ and ε is 0.36 + 9.1i for the polarisation that absorbs most. By 5 eV that cross-section has risen further, to 49. The sphere's plasmon needs ε₁ near −3.5 and a small ε₂.", "From 2.31 eV to 3.26 eV, ε₁ is negative for one polarisation and positive for another, and that is the widest of several such stretches. But to count as hyperbolic it has to be larger in size than ε₂ in both, and no such range is 0.05 eV wide. Within that stretch it comes nearest at 2.60 eV, where ε is −2.5 + 16i across c and 6.8 + 13i along c."]}, "run_times": {"this_property": ["r²SCAN single point with independent-particle optics (6 atoms, 1,176 k-points, 66 bands, k·p interpolation between the k-points): 58 s on 4 vCPUs (Intel Xeon)."]}}